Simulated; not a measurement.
{"formula": "Nb2IrPd", "space_group": "P4/mmm", "property": "Bader charges", "method": {"name": "r²SCAN, with Bader's analysis of the density", "program": "our DFT code", "known_error": "In our tests on over 100 crystals, our DFT code's and VASP's mean charges of an element differed by 0.01 e in the median, and by about 0.3 e at most, in perchlorates, where our DFT code's match a calculation with all the electrons."}, "notes": ["A Bader charge is not an oxidation state: in a salt it's usually smaller, and in an alloy it also counts how the atoms share the space.", "Our own script averages the atoms' charges, and gives any maximum of the density on a bond between two like atoms of a non-metal or metalloid to those atoms.", "Electrons between the atoms, as in an electride, count as an atom's unless the density has a maximum there.", "The values leave out spin–orbit coupling."], "values": {"mean_charges_e": {"Nb": 1.07, "Ir": -1.31, "Pd": -0.83}, "mean_basin_volumes_Å3": {"Nb": 13.5, "Ir": 20.0, "Pd": 16.7}}, "structure": {"cell": {"a": 3.996, "c": 3.985}, "sites": [["Nb", "2e", 0, 0.5, 0.5], ["Ir", "1a", 0, 0, 0], ["Pd", "1c", 0.5, 0.5, 0]], "relaxed_in": "r²SCAN", "starting_structure": "a calculated one from the Alexandria database"}, "ground_state": {"method": "r²SCAN", "program": "our DFT code", "energy_above_hull_meV_per_atom": 60, "magnetic_order": "none"}, "run_times": {"this_property": ["Our DFT code, r²SCAN single point with Bader charges (4 atoms, 3,168 k-points): 14 s on 4 vCPUs (Intel Xeon)."]}}